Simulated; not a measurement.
{"step": "ZrCpCl3* + H* → ZrCpCl2* + HCl*", "abbreviations": {"Cp": "cyclopentadienyl, C5H5"}, "face": "D0₂₃-ZrAl₃(110)", "about": "Part of a network of reactions for the thermal atomic layer deposition of ZrAl3 on itself. The slab was cut from the crystal at rev-vdW-DF2's lattice (a = 4.007, c = 17.296 Å), and is 8.6 Å thick, with its lowest 57% of atoms held and Al outermost. In rev-vdW-DF2 it had the lowest surface energy of 26 endings of 5 low-index faces that aren't polar, each in its smallest cell, at chemical potentials midway between those of the film's equilibria with its two neighbouring solids. In rev-vdW-DF2's tests of this slab with Cl, CO and an adatom, a finer k-mesh than the energies' moved an energy of adsorption by up to 0.03 eV (1.9%), a wider cell (where the site was the same) by 0.01 eV (0.7%), and more held layers by 0.05 eV (3.6%), where the percentages are of those energies' mean size. The film is taken to be this form of the crystal, though it may grow in another, or be amorphous.", "method": "Plane-wave PAW DFT in our DFT code. rev-vdW-DF2 made the structures and vibrations, from starts that learned potentials proposed, and r²SCAN+rVV10, optB88-vdW and RPBE are single points on those structures. optB88-vdW is close kin to rev-vdW-DF2, so their agreement shows little, and RPBE has no dispersion, so it binds large fragments too weakly. A star marks what is adsorbed. Each fragment is alone in its cell on a clean face, where a film that grows is crowded and rough. Energies are electronic, with no zero-point energy unless they say so. The slab is Al66Zr18, with its lowest 48 atoms held, in a cell of 1.47 nm² by 27.5 Å, with a dipole correction. Its k-mesh is 2×2 shifted for structures and 3×3 shifted for energies, which are extrapolated from a Gaussian smearing of 0.2 eV. Each energy had a search for lower electronic states. rev-vdW-DF2's also tested for a magnet, and the other methods have spin only where it found one. Wavenumbers are with the slab held still, so by the reduced mass the stretch of a bond to one of its atoms is too low, by up to about half where that atom is much the lighter. Reactants and products are each at their lowest found, and apart, from runs that aren't among those timed here. For a metal complex that any cycle doses, a whole silane, H2, O2, O3 and N2O, that is only among the forms in which it lands from the gas. Atoms count as bonded within 1.22 times the sum of their covalent radii plus 0.1 Å, and hollows of different stacking aren't told apart.", "search": "The learned potential PET-MAD began 36 scans and 80 guesses with the bonds half made, and refined the lowest. Another learned potential climbed from 32 copies of the lowest tops. DFT tried 2 of the lowest paths, and a lower one may exist. Moves between sites and conformers are taken to be faster than the step. One calculator jumped between all these structures, which is the likely cause of any warning on its trajectory's energy.", "known_errors": ["Against 15 barriers of small molecules on Ru, Rh, Ir and NiAl, derived from measurements (three are those of functionals that match molecular beams, one of them RPBE), the mean absolute error was 0.41 eV (46% of the mean size) in rev-vdW-DF2, 0.50 (55%) in r²SCAN+rVV10, 0.35 (39%) in optB88-vdW and 0.16 (18%) in RPBE. On average rev-vdW-DF2 put the 7 from the gas 0.56 eV (77%) too low, the 5 splittings on the surface 0.29 eV (31%) too low and the 3 recombinations 0.28 eV (22%) too high. In rev-vdW-DF2, 29 differences between them of over 0.2 eV (0.87 on average) were 58% off, and 86% had the right sign. So rev-vdW-DF2 missed our pass mark (0.2 eV and 25%, with differences under 50% off and 85% right in sign). RPBE met it. Trends between faces are barely tested. No measured case had a halogen, a precursor or a large ligand, or was on Mo or a silicide.", "In all 26 whole reactions that were checked against tabulated enthalpies (of metal halides, carbonyls and RuO₄), all four methods put the way from the gaseous precursor to the film too far uphill, by a mean 1.6 to 1.9 eV a molecule (47% to 57% of the mean size). Their spread doesn't show this error, and how it's shared among the steps is unknown.", "A random 162 steps were searched again on PET-MAD alone, about three times as hard and from another seed. In rev-vdW-DF2 its top was over 0.1 eV lower (about 14% of a typical barrier) in 24, and that much higher in 11. Only 10 of the lower ones were converged saddles that lead to the products, and those were at most 0.5 eV lower.", "As a test of the program alone, VASP made r²SCAN+rVV10 single points on the same structures for 1099 steps of smaller fragments without spin. Its barriers differed from our DFT code's by a mean 0.004 eV (0.6% of their mean size), and by at most 0.03."], "outcome": "On the lowest proposed path DFT couldn't converge this step's saddle, so the barrier is only an estimate, which may be too high or too low. The top is no stationary point: DFT relaxed it with its reacting coordinates held where PET-MAD's path was highest, and with springs on any other bond within the adsorbate that was about to part. ", "reaction_energy_eV": {"rev-vdW-DF2": 1.34, "r²SCAN+rVV10": 1.46, "optB88-vdW": 1.41, "RPBE": 1.01, "range": "0.45 eV, 34% of their mean size (0.12 eV without RPBE)", "signs": "agree"}, "in_rev-vdW-DF2": {"apart": {"ZrCpCl3*": "Zr to 4 Al and 1 Zr; Cl to 1 Al (×3)", "H*": "H to 2 Al", "ZrCpCl2*": "Zr to 5 Al; Cl to 1 Al (×2)", "HCl*": "no bond to the slab"}, "at_the_top": {"bonds_to_the_slab_Å": {"Zr1–Al(s)": [2.93, 3.0, 3.07, 3.18, 3.31], "Cl12–Al(s)": [2.32], "Cl13–Al(s)": [2.32]}, "own_bonds_Å": {"Zr1–C2": 2.54, "Zr1–C4": 2.51, "C2–C4": 1.41, "Zr1–C6": 2.46, "C4–C6": 1.42, "Zr1–C8": 2.48, "C6–C8": 1.42, "Zr1–C10": 2.51, "C2–C10": 1.42, "C8–C10": 1.42, "Zr1–Cl12": 2.65, "Zr1–Cl13": 2.65, "Cl14–H15": 1.35}, "bader_charge_e": -0.62, "bader_charges_e": {"Zr1": 1.56, "C2": -0.11, "C4": -0.13, "C6": -0.17, "C8": -0.17, "C10": -0.17, "Cl12": -0.81, "Cl13": -0.81, "Cl14": -0.39}, "work_function_eV": {"clean": 4.21, "with_it": 4.11}, "largest_move_of_a_slab_atom_Å": 0.21, "wavenumbers_cm-1": "28 43 49 57 61 78 84 99 123 124 142 179 198 229 244 292 299 328 388 454 589 599 769 785 808 827 831 867 905 1004 1013 1055 1065 1121 1251 1356 1363 1422 1429 2065 3133 3145 3150 3162 3169"}}, "run_times": ["a search for a fragment's poses with the learned potential PET-MAD (98 atoms): 1,667 s on 16 vCPUs (Intel Xeon).", "a search for a step's saddles with the learned potential PET-MAD (99 atoms): 5,479 s on 16 vCPUs (Intel Xeon).", "rev-vdW-DF2 search for a saddle and its ends in our DFT code, with the learned potential PET-MAD choosing the steps (99 atoms): 5,557 s on 16 vCPUs (Intel Xeon).", "rev-vdW-DF2 relaxation of a slab in our DFT code (84 atoms): 34 s on 16 vCPUs (Intel Xeon).", "rev-vdW-DF2 single point on a slab in our DFT code, with a search for lower electronic states, 3 runs (84 to 99 atoms): 20 to 418 s each on 16 vCPUs (AMD EPYC, Intel Xeon).", "r²SCAN+rVV10 single point on a slab in our DFT code, with a search for lower electronic states, 2 runs (84 to 99 atoms): 112 to 213 s each on 16 vCPUs (AMD EPYC, Intel Xeon).", "optB88-vdW single point on a slab in our DFT code, with a search for lower electronic states, 2 runs (84 to 99 atoms): 71 to 131 s each on 16 vCPUs (AMD EPYC, Intel Xeon).", "RPBE single point on a slab in our DFT code, with a search for lower electronic states, 2 runs (84 to 99 atoms): 30 to 88 s each on 16 vCPUs (AMD EPYC, Intel Xeon).", "searches for saddles and their ends with a learned potential, and not DFT (99 atoms): 26 s on one shared H100.", "rev-vdW-DF2 force constants of an adsorbate by finite differences in our DFT code, 3 runs (99 atoms): 453 to 860 s each on 16 vCPUs (AMD EPYC, Intel Xeon)."]}